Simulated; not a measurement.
{"formula": "BaZn2Si2O7", "space_group": "Cmcm", "property": "core-level binding energy in X-ray photoemission", "of": {"line": "Si 2p3/2"}, "method": {"name": "HSE06 without the valence electrons' spin–orbit coupling, with a core electron taken out of one atom in a supercell of 96 atoms, and the valence electrons relaxed (ΔSCF)", "program": "dft", "known_error": "In our tests without moments, this calculation in HSE06 missed 25 measured lines of B to Ti by 0.45 eV on average, mostly on the low side."}, "notes": ["The hole leaves the supercell charged. The DFT code adds 0.63 eV for its periodic images, with the electrons' permittivity of 2.8 to 3.0 that it gives in r²SCAN.", "Counted from the valence band's top, an energy tells as much of that top as of the atom's charge, and a spectrum that is counted from the Fermi level would lie higher.", "The energies are the calculation's own, with no measured line to set their scale. In the supercell, the DFT code's search for a lower state of the electrons was off. Satellites, vibrations and surfaces are left out.", "The remaining notes are on the crystal's structure and ground state.", "The gap in r²SCAN is typically 20 to 30% too narrow, by our tests."], "structure": {"cell": {"a": 12.96, "b": 7.838, "c": 6.625}, "sites": [["Ba", "4c", 0, 0.2335, 0.25], ["Zn", "8e", 0.2747, 0, 0], ["Si", "8g", 0.1187, 0.7962, 0.25], ["O", "4c", 0, 0.881, 0.25], ["O", "8g", 0.1929, 0.9663, 0.25], ["O", "16h", 0.1317, 0.3104, 0.5445]], "relaxed_in": "r²SCAN", "starting_structure": "a calculated one from the Materials Project"}, "values": {"binding_energy_from_the_valence_band_top_eV": 98.53, "counted_from": "the valence band's top"}, "ground_state": {"method": "r²SCAN", "program": "dft", "energy_above_hull_meV_per_atom": 0, "magnetic_order": "none"}, "notes_on_the_results": {"notes": ["The same calculation in plain r²SCAN gives 101.15 eV. Part of that difference is the core's own, and alike in all of the element's crystals.", "The remaining notes are on the crystal's structure and ground state.", "The crystal's relaxation began in space group Cmc2_1 with 24 atoms in the primitive cell, and ended within 0.03 Å of the higher symmetry of space group Cmcm."]}, "run_times": {"this_property": ["HSE06 single point (24 atoms, 16 k-points): 18 s on 16 vCPUs (AMD EPYC).", "r²SCAN DFPT permittivity and Born charges with their ground state (24 atoms, 36 k-points, further k-points of its own for the field's response): 21 s on 16 vCPUs (AMD EPYC).", "pydefect, image-charge correction: 2 s on 4 vCPUs (AMD EPYC).", "HSE06 ΔSCF core-level binding energy from a ground state and a spin-polarised core-hole run (96 atoms, 4 k-points): 37 min on 32 vCPUs (AMD EPYC).", "r²SCAN single point (24 atoms, 16 k-points): 11 s on 4 vCPUs (AMD EPYC).", "r²SCAN ΔSCF core-level binding energy from a ground state and a spin-polarised core-hole run (96 atoms, 4 k-points): 86 s on 16 vCPUs (AMD EPYC).", "Together these used 20 vCPU-hours."]}}